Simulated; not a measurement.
{"formula": "SrSnO3", "space_group": "I4/mcm", "property": "surface energy and band edges", "of": {"face": "(1 0 0)", "termination": "O, with SrSnO at 1.12 Å beneath it as cut"}, "method": {"name": "r²SCAN on a slab, with HSE06 for the band edges that are marked so", "program": "dft", "known_error": "In our tests on ten faces, ionisation energies were on average 0.4 eV off in HSE06 and 0.8 in r²SCAN, and up to 1.1 and 1.7 too low (MgO), and seven faces' affinities 0.3 and 0.4 eV off on average, and up to 0.9 and 1.2; the surface energy is untested."}, "notes": ["The band edges are the crystal's own, and leave out the face's states in the gap.", "The slab is bare and stoichiometric. A learned potential (PET-OMat) chose its cut and starting positions, from which r²SCAN relaxed it, with its middle held. A reconstruction may have been missed.", "The values leave out spin–orbit coupling.", "The remaining notes are on the crystal's structure and ground state.", "A real form can lie above another if it is made at high pressure or temperature. DFT can also misrank two forms, as r²SCAN puts rutile above anatase, and hcp Co above bcc.", "The gap in r²SCAN is typically 20 to 30% too narrow, by our tests."], "values": {"surface_energy_J_per_m2": 1.35, "ionisation_energy_eV": 6.86, "electron_affinity_eV": 4.31, "ionisation_energy_hse06_eV": 7.59, "electron_affinity_hse06_eV": 4.11, "gap_at_face_eV": 1.91, "filled_surface_states_above_valence_top_eV": 0.44, "empty_surface_states_below_conduction_bottom_eV": 0.2, "tensile_surface_stress_averaged_over_directions_N_per_m": 0.8, "outer_atoms_move_out_from_slab_middle_A": {"O": -0.06}}, "measured": ["Measured on SrSnO3 (Pnma): ionisation energy 8.024 eV (film, 11 nm, in situ UPS).", "Measured on SrSnO3 (Pnma): ionisation energy 7.923 eV (film, 11 nm, in situ UPS)."], "structure": {"cell": {"a": 5.675, "c": 8.225}, "sites": [["Sr", "4b", 0, 0.5, 0.25], ["Sn", "4c", 0, 0, 0], ["O", "4a", 0, 0, 0.25], ["O", "8h", 0.1979, 0.6979, 0]], "relaxed_in": "r²SCAN", "starting_structure": "a calculated one from the Materials Project", "slab": {"atoms": 60, "thickness_A": 17.0, "surface_cell": {"a": 5.68, "b": 8.23, "gamma": 90.0}}}, "ground_state": {"method": "r²SCAN", "program": "dft", "energy_above_hull_meV_per_atom": 7, "magnetic_order": "none"}, "notes_on_the_results": {"notes": ["The cut breaks 8.6 Sn–O (2.05 Å) and 8.6 Sr–O (2.84 Å) bonds per nm², besides 17.1 Sr–O (3.18 Å) contacts, for the two new faces together.", "The remaining notes are on the crystal's structure and ground state.", "The crystal lies 7 meV per atom above another structure of this formula, a measured one (COD 9014162) in space group Pnma."]}, "run_times": {"this_property": ["The learned potential PET-OMat, first guess at the structure, which DFT may not use (10 atoms): 10 s on 4 vCPUs (Intel Xeon).", "The learned potential PET-OMat, screening and relaxations of candidate slabs, 3 runs (at most 128 atoms): from 58 s (1 face) to 6.7 min (12 faces) on 16 vCPUs (AMD EPYC), summing to 9.6 min.", "r²SCAN relaxation in a fixed cell, 6 runs (cell with vacuum): from 11 s (30 atoms, 9 k-points, 4 steps) to 22 s (50 atoms, 9 k-points, 5 steps) on 16 vCPUs (AMD EPYC), summing to 1.7 min.", "r²SCAN single point, 11 runs: from 6 s (10 atoms, 108 k-points) to 42 s (50 atoms, 16 k-points, cell with vacuum) on 4 vCPUs (AMD EPYC), summing to 4.0 min.", "r²SCAN single point, 3 runs (cell with vacuum): from 17 s (50 atoms, 16 k-points) to 26 s (60 atoms, 12 k-points) on 16 vCPUs (AMD EPYC), summing to 67 s.", "r²SCAN single point with band energies, 3 runs (cell with vacuum): from 33 s (50 atoms, 16 k-points, bands at 17 k-points) to 42 s (60 atoms, 12 k-points, bands at 22 k-points) on 16 vCPUs (AMD EPYC), summing to 1.8 min.", "r²SCAN single point with band energies (10 atoms, 75 k-points, bands at 1 k-point): 6 s on 4 vCPUs (AMD EPYC).", "HSE06 single point with band energies (10 atoms, 75 k-points, bands at 3 k-points): 13 s on 16 vCPUs (AMD EPYC).", "HSE06 single point, 3 runs (cell with vacuum): from 1.8 min (30 atoms, 9 k-points) to 5.6 min (40 atoms, 6 k-points) on 16 vCPUs (AMD EPYC), summing to 11 min.", "Together these used 7.0 vCPU-hours.", "These runs were for 3 cuts of its faces together."]}}